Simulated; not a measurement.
{"formula": "Ba2GeS4", "space_group": "Pnma", "property": "orbital make-up of the electronic states", "method": {"name": "r²SCAN+rVV10, with Löwdin's projections of the states", "program": "our DFT code", "known_error": "In our tests on 61 crystals, our DFT code and VASP agreed within 0.05 eV on a centre and 1 point on a share nine times in ten, but another choice of orbitals often changes a share by 10 to 60% of itself, and typically moves a centre by 0.1 eV, or by 0.3 for an early metal's d and 0.7 for a metal's p."}, "notes": ["Our DFT code projects the states on free atoms' orbitals, made orthogonal by Löwdin's method, and our own script averages over energy, so counts and shares are approximate.", "A shell's centre is the mean energy of the middle 80% of its filled states, over all its element's atoms, and its marks are the means around their 10% and 90% points. Its count includes its share of the bonds, so a formally empty shell has one too.", "Energies are from the valence-band top, and states are counted down to −17 eV. A shell may have gaps between its marks, so its centre is a mean and needn't be a level. Weight in a distant band can pull a mark far out, and the centre too.", "The shares of the highest filled and the lowest empty state are means over any states that are degenerate with them. Those within 0.3 eV can differ, since a flatter band nearby can outweigh that state.", "The rest of the states lies in shells that aren't named, such as most elements' outer s, or in no orbital, as between the atoms. Most metals' empty p shells aren't projected on, so their neighbours' counts and shares take in part of that weight.", "The empty d shell of Ba is projected on for the shares, and not for the counts.", "The d shell of Ba is wide enough to take in part of the neighbours' states, so its weight in the filled states can be too high.", "These states are calculated without spin–orbit coupling, which would split Ba 5p.", "The remaining notes are on the crystal's structure and ground state.", "A real form can lie above another if it is made at high pressure or temperature. DFT can also misrank two forms, as r²SCAN puts rutile above anatase, and hcp Co above bcc.", "The gap in r²SCAN+rVV10 is typically 20 to 30% too narrow, by our tests."], "values": {"filled_shells": {"Ba 5p": {"electrons_per_atom": 6.0, "centre_eV": -12.11, "lower_mark_eV": -12.8, "upper_mark_eV": -11.2}, "Ge 4s": {"electrons_per_atom": 1.1, "centre_eV": -10.11, "lower_mark_eV": -13.9, "upper_mark_eV": -6.6}, "Ge 4p": {"electrons_per_atom": 2.3, "centre_eV": null, "lower_mark_eV": null, "upper_mark_eV": -3.0}, "S 3p": {"electrons_per_atom": 5.0, "centre_eV": -1.72, "lower_mark_eV": -4.4, "upper_mark_eV": -0.4}}, "shares_within_0.3_eV_of_the_valence_band_top_percent": {"S 3p": 92, "Ba 5d": 5, "the rest": 2}, "shares_within_0.3_eV_of_the_conduction_band_bottom_percent": {"Ge 4s": 31, "S 3p": 30, "Ba 5d": 22, "Ge 4p": 1, "the rest": 16}, "shares_of_the_highest_filled_state_percent": {"S 3p": 94, "Ba 5d": 3, "the rest": 2}, "shares_of_the_lowest_empty_state_percent": {"Ba 5d": 34, "Ge 4s": 26, "S 3p": 24, "Ge 4p": 1, "the rest": 16}}, "structure": {"cell": {"a": 8.963, "b": 6.831, "c": 12.279}, "sites": [["Ba", "4c", 0.0186, 0.25, 0.1704], ["Ba", "4c", 0.3738, 0.25, 0.9179], ["Ge", "4c", 0.2725, 0.25, 0.5754], ["S", "4c", 0.0161, 0.25, 0.9048], ["S", "4c", 0.1877, 0.25, 0.4062], ["S", "8d", 0.1743, 0.5131, 0.6471]], "relaxed_in": "r²SCAN+rVV10", "starting_structure": "a measured one from the Crystallography Open Database"}, "ground_state": {"method": "r²SCAN+rVV10", "program": "our DFT code", "energy_above_hull_meV_per_atom": 15, "magnetic_order": "none"}, "notes_on_the_results": {"notes": ["Part of Ge 4p lies far down, among the s bands, which pull its lower mark down to −12.5 eV, and can pull its centre too, which comes out at −6.31 eV, so neither is given as a value.", "The highest energy at which Ba 5p holds most of the states is −11.71 eV, with no empty range between that and the next filled states.", "The remaining notes are on the crystal's structure and ground state.", "The crystal lies 15 meV per atom above another structure of this formula, one built by analogy with a form of Sr₂GeS₄, in space group P2_1/m."]}, "run_times": {"this_property": ["Our DFT code, r²SCAN+rVV10 single point with density of states, 2 runs (28 atoms, 36 k-points, 280-point k-mesh for the density of states): 58 to 79 s each on 16 vCPUs (AMD EPYC).", "Of these, the runs added for the analysis of the shells (methods run: r²SCAN+rVV10) used 21 vCPU-minutes.", "Of these, the runs added for the analysis of the band edges (methods run: r²SCAN+rVV10) used 15 vCPU-minutes.", "A calculation may also rest on runs that weren't added for it."]}}